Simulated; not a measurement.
{"formula": "LaCuGa", "space_group": "P6_3/mmc", "property": "magnetic ground state among collinear orders", "method": {"name": "r²SCAN", "program": "dft", "known_error": "On metals with no moment on V to Ni or in an f shell in our tests, it told rightly whether a magnet has a net moment or is an antiferromagnet in 4 of 7, gave moments to 7 of 18 that have no magnetic order, and made weak magnets' moments several times too large. Its competing phases and elements may have used any of our builds. Put on one zero, their energies agreed within 0.13 meV per atom in nine of ten, but about one magnetic run in fifty ended in another state."}, "notes": ["The moments are spins alone, and a site's is that within a sphere whose radius is about 0.4 of its atom's shortest bond."], "caution": "Some of these results are doubtful; see the notes after them.", "values": {"magnetic_order": "ferromagnetic", "kind_of_order_is_decided_in_this_method": true, "net_moment_μB_per_formula_unit": 0.62, "magnetisation_T": 0.11, "site_moments_μB": {"La": 0.12, "Cu": 0.06, "Ga": 0.09}, "spin_polarisation_at_fermi_level_percent": -17, "list_of_orders": [{"order": "parallel spins", "energy_meV_per_magnetic_atom": 0}, {"order": "no moments", "energy_meV_per_magnetic_atom": 14.5}]}, "structure": {"cell": {"a": 4.377, "c": 8.11}, "sites": [["La", "2a", 0, 0, 0], ["Cu", "2c", "1/3", "2/3", 0.25], ["Ga", "2d", "1/3", "2/3", 0.75]], "relaxed_in": "r²SCAN", "starting_structure": "a calculated one from the Open Quantum Materials Database"}, "ground_state": {"method": "r²SCAN", "program": "dft", "energy_above_hull_meV_per_atom": 34}, "notes_on_the_results": {"notes": ["By their coarse meshes of k-points, the list's energies can be several meV off.", "The polarisation is averaged over about 0.1 eV, and is negative since it favours the minority spin.", "Another structure of this formula, one built by analogy with a form of DyCuGa, in space group C2/m, lies 5 meV per atom below the crystal.", "DFT often gives a metal weak moments that the real one lacks, so this one's may not be real.", "This is the lowest state found from six collinear starts. The list's distances and energies, per La or Cu atom, are from rougher runs with fewer k-points, on the structure relaxed from parallel spins. With the two compared states relaxed and with the full k-points, the best other state lies 10.7 meV per La or Cu atom higher. Most of the moment lies outside the spheres of the atoms that count as magnetic, so these energies aren't couplings between those atoms' spins."]}}